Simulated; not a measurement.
{"formula": "PbB4O7", "space_group": "Pmn2_1", "property": "effective masses", "method": {"name": "r²SCAN without spin–orbit coupling or phonons, as the bare bands' conductivity masses, averaged over each edge's carriers at 300 K", "program": "The DFT code and BoltzTraP2 26.3.1", "known_error": "Without spin–orbit coupling, masses in compounds of Tl, Pb, Bi, Po or At can be far off, and in our tests on two lead chalcogenides were about four times the measured ones or more."}, "notes": ["A carrier's mass is the harmonic mean over directions.", "The distance to the next band is the least at one k-point, among the states within 0.1 eV of the edge.", "Spin–orbit coupling on its heavy atoms can change the masses markedly.", "Coordinates of k are in the reciprocal axes of the conventional cell.", "The remaining notes are on the crystal's structure and ground state.", "The gap in r²SCAN is typically 20 to 30% too narrow, by our tests.", "With spin–orbit coupling a gap in r²SCAN is usually too narrow, so it needn't be nearer the real one than the gap without."], "structure": {"cell": {"a": 10.858, "b": 4.46, "c": 4.249}, "sites": [["Pb", "2a", 0, 0.1962, 0], ["B", "4b", 0.1221, 0.6741, 0.4926], ["B", "4b", 0.2485, 0.8233, 0.9653], ["O", "2a", 0, 0.7641, 0.3852], ["O", "4b", 0.1367, 0.7304, 0.8245], ["O", "4b", 0.1446, 0.3609, 0.419], ["O", "4b", 0.2194, 0.872, 0.3197]], "relaxed_in": "r²SCAN", "starting_structure": "a measured one from the Crystallography Open Database"}, "values": {"electron_mass_mₑ": 0.67, "electron_masses_by_direction_mₑ": {"along c": 0.64, "along a": 0.67, "along b": 0.68}, "electron_density_of_states_mass_mₑ": 0.65, "effective_density_of_conduction_states_at_300_K_per_cm3": 1.3e+19, "conduction_bottom_at": "Γ", "distance_to_the_next_conduction_band_eV": 0.79, "hole_mass_mₑ": 1.9, "hole_masses_by_direction_mₑ": {"along a": 1.5, "along b": 2.1, "along c": 2.5}, "hole_density_of_states_mass_mₑ": 1.9, "effective_density_of_valence_states_at_300_K_per_cm3": 6.7e+19, "valence_top_at": "zone-boundary point k = (0, 0.5, 0)", "distance_to_the_next_valence_band_eV": 0.19}, "ground_state": {"method": "r²SCAN", "program": "dft", "energy_above_hull_meV_per_atom": 0, "magnetic_order": "none"}, "run_times": {"this_property": ["r²SCAN single point with band energies, 5 runs (24 atoms, 60 k-points): from 13 s (bands at 56 k-points) to 25 s (bands at 320 k-points) on 16 vCPUs (AMD EPYC), summing to 1.7 min.", "r²SCAN single point with band energies (24 atoms, 60 k-points, bands at 33 k-points): 24 s on 4 vCPUs (AMD EPYC).", "BoltzTraP2, band interpolation and Boltzmann transport (24 atoms, 4 bands, 588 irreducible k-points): 17 s on 4 vCPUs (Intel Xeon).", "Together these used 30 vCPU-minutes."]}}